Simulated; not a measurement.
{"formula": "La3Rh4Al7", "space_group": "C2/m", "property": "optical response and colour of a metal", "method": {"name": "r²SCAN", "program": "dft", "known_error": "In our tests on 21 metals, its reflectance near 633 nm missed the measured one by 4 percentage points in the median, but by 19 to 28 in copper, TiN and AuAl₂, and in an earlier test by 38 in VN."}, "notes": ["The spectrum is that of independent particles, without local fields or spin–orbit coupling. The free electrons' damping isn't calculated, but taken as 0.1 eV. The transitions between bands are smeared by 0.1 eV, and their lifetimes, which would smooth peaks and dips, are left out.", "A reflectance is a flat surface's at normal incidence, and the colour is that of its mirror reflection in daylight. They and ε are means over polarisations. The film is free-standing and has that mean ε, and the sunlight is AM1.5G. The sphere is far smaller than the wavelength, and a value for a range is a mean over photon energy.", "r²SCAN misplaces the f levels of La, so the transitions from or to them are unreliable.", "The lowest plasmon is taken as the first energy at which ε₁ rises through zero with an ε₂ under 2, or under 5 if that zero is sharp. The strongest peak of energy loss can lie far higher. Over 8 eV ε₁ often grazes zero, so the plasmon can be many eV wide, and another zero could have counted. Its energy hasn't been tested against measurement."], "values": {"unscreened_plasma_energy_of_free_electrons_eV": 3.38, "least_unscreened_plasma_energy_over_polarisations_eV": 2.23, "polarisation_of_plasmon_and_onset": "in the direction in which the crystal conducts best", "lowest_plasmon_eV": 14.36, "interband_onset_eV": null, "reflectance_percent": {"450 nm": 52, "550 nm": 58, "633 nm": 61, "650 nm": 61}, "permittivity_at_633_nm": {"ε1": -6.2, "ε2": 22}, "interband_ε2": {"0.5 eV": 68, "0.75 eV": 57, "1 eV": 43, "1.25 eV": 36, "1.5 eV": 31, "2 eV": 21, "3 eV": 12, "5 eV": 8.4}, "plasmonic_quality_−ε1/ε2_at_633_nm": 0.29, "colour_CIELAB": {"L*": 81, "a*": 1, "b*": 5, "C*": 5}, "sunlight_absorbed_by_an_opaque_piece_percent": 38, "daylight_through_a_10_nm_film_percent": 24, "width_of_hyperbolic_range_eV": 0.0, "absorption_of_a_small_sphere_in_water_um2_per_um3": {"400 to 700 nm": 18, "700 to 1350 nm": 4.4}, "mean_interband_ε2_from_800_to_2500_nm": 45}, "structure": {"cell": {"a": 15.55, "b": 4.319, "c": 9.713, "beta": 124.7}, "sites": [["La", "2a", 0, 0, 0], ["La", "4i", 0.3058, 0, 0.3002], ["Rh", "4i", 0.1055, 0, 0.8329], ["Rh", "4i", 0.3353, 0, 0.7079], ["Al", "2c", 0, 0, 0.5], ["Al", "4i", 0.151, 0, 0.42], ["Al", "4i", 0.3157, 0, 0.9822], ["Al", "4i", 0.4937, 0, 0.7061]], "relaxed_in": "r²SCAN", "starting_structure": "a calculated one from the Alexandria database"}, "ground_state": {"method": "r²SCAN", "program": "dft", "energy_above_hull_meV_per_atom": 86, "magnetic_order": "none"}, "notes_on_the_results": {"notes": ["The free electrons' plasma energy is 3.38 eV (4.4 along b, 3.2 at 19° from a and 2.2 at 16° from c). The plasmon is given for light polarised in the direction in which the crystal conducts best. That polarisation's ε₁ first rises through zero at 4.44 eV, but with an ε₂ of 6.8 that is too damped to count as a plasmon. The lowest zero that is sharp, or has little loss, is the plasmon at 14.36 eV.", "For light polarised in the direction in which the crystal conducts best, the ε₂ of the transitions between bands is already over 1 at 0.3 eV, the lowest energy that is looked at, so no onset is given. A clear window, in which it stays under 1 just above the plasmon, is looked for only where the plasmon lies under 5 eV.", "At 633 nm, depending on the polarisation, the reflectance runs from 59 to 64%, a contrast of 5 points.", "The absorption of a small sphere of it in water has no strong, clear peak between 0.5 and 5 eV, but rises to 57 μm² per μm³ by 5 eV. The sphere's plasmon needs ε₁ near −3.5 and a small ε₂.", "From 0.3 eV, the lowest energy that is looked at, to 1.59 eV, ε₁ is negative for one polarisation and positive for another, and that is the widest of several such stretches. But to count as hyperbolic it has to be larger in size than ε₂ in both, and no such range is 0.05 eV wide. Within that stretch it comes nearest at 0.56 eV, where ε is −43 + 76i along b and 22 + 62i at 19° from c."]}, "run_times": {"this_property": ["r²SCAN single point with independent-particle optics (14 atoms, 240 k-points, 197 bands, k·p interpolation between the k-points): 69 s on 16 vCPUs (AMD EPYC)."]}}